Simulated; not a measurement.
{"formula": "Na3VSi4O11·H2O", "space_group": "P-1", "property": "electric field gradients and quadrupole couplings", "method": {"name": "r²SCAN+U (U = 1 eV on V)", "program": "dft", "known_error": "In our tests on 74 crystals, none a known magnet or with a U, 83 quadrupole couplings lay typically 10% from the measured ones, but small ones can be far off, and in four salts with nearly degenerate d orbitals Fe's Mössbauer splittings were mostly 1.6 to 3 times too large."}, "notes": ["The gradients are for atoms at rest. Vzz is the tensor's principal value of largest size. A coupling is the size of eQVzz/h, for the isotope's tabulated quadrupole moment Q (Stone, IAEA, INDC(NDS)-0833, 2021). A site's number counts its element's sites in the structure's order.", "The gradients are those of the magnetic state, whose order, uneven filling of the orbitals or slight distortion can give a site a gradient or an asymmetry that the structure's symmetry forbids. Where it makes a site's atoms differ, the largest is given. An NQR line leaves out the hyperfine field of that order, which would split it.", "Our tests had no ²H. Where water or a CH₃, NH₃ or NH₄ group turns, a measured coupling is an average, and can be far smaller.", "The remaining notes are on the crystal's structure and ground state.", "In our tests on oxides, the gap in r²SCAN with a U missed measured ones by 0.5 eV on average, and was about as often too wide as too narrow.", "r²SCAN+U can choose the wrong magnetic order, or give one to a crystal that really has none."], "caution": "Some of these results are doubtful; see the notes after them.", "values": {"sites": {"Na1": {"Vzz_1e21_V_per_m2": -1.21, "asymmetry": 0.4, "Vzz_axis": "at 21° to its shortest bond (to O)", "isotope": "23Na", "quadrupole_coupling_size_MHz": 3.04, "highest_NQR_line_MHz": 1.56}, "Na2": {"Vzz_1e21_V_per_m2": 0.81, "asymmetry": 0.04, "Vzz_axis": "at 74° to its shortest bond (to O)", "isotope": "23Na", "quadrupole_coupling_size_MHz": 2.05, "highest_NQR_line_MHz": 1.02}, "Na3": {"Vzz_1e21_V_per_m2": -2.27, "asymmetry": 0.52, "Vzz_axis": "towards a neighbouring O", "isotope": "23Na", "quadrupole_coupling_size_MHz": 5.72, "highest_NQR_line_MHz": 2.99}, "V1": {"Vzz_1e21_V_per_m2": -7.71, "asymmetry": 0.37, "isotope": "51V", "quadrupole_coupling_size_MHz": 9.7, "highest_NQR_line_MHz": 2.05}, "V2": {"Vzz_1e21_V_per_m2": -7.27, "asymmetry": 0.35, "isotope": "51V", "quadrupole_coupling_size_MHz": 9.15, "highest_NQR_line_MHz": 1.94}, "H1": {"Vzz_1e21_V_per_m2": 4.0, "asymmetry": 0.11, "isotope": "2H", "quadrupole_coupling_size_MHz": 0.276, "highest_NQR_line_MHz": 0.215}, "H2": {"Vzz_1e21_V_per_m2": 2.91, "asymmetry": 0.14, "isotope": "2H", "quadrupole_coupling_size_MHz": 0.201, "highest_NQR_line_MHz": 0.158}, "Si1": {"Vzz_1e21_V_per_m2": -3.13, "asymmetry": 0.91}, "Si2": {"Vzz_1e21_V_per_m2": -3.39, "asymmetry": 0.07}, "Si3": {"Vzz_1e21_V_per_m2": -3.17, "asymmetry": 0.14}, "Si4": {"Vzz_1e21_V_per_m2": -3.86, "asymmetry": 0.23}, "O1": {"Vzz_1e21_V_per_m2": 5.27, "asymmetry": 0.07, "isotope": "17O", "quadrupole_coupling_size_MHz": 3.26, "highest_NQR_line_MHz": 0.977}, "O2": {"Vzz_1e21_V_per_m2": 8.42, "asymmetry": 0.3, "isotope": "17O", "quadrupole_coupling_size_MHz": 5.21, "highest_NQR_line_MHz": 1.54}, "O3": {"Vzz_1e21_V_per_m2": 4.63, "asymmetry": 0.56, "isotope": "17O", "quadrupole_coupling_size_MHz": 2.86, "highest_NQR_line_MHz": 0.815}, "O4": {"Vzz_1e21_V_per_m2": 6.88, "asymmetry": 0.71, "isotope": "17O", "quadrupole_coupling_size_MHz": 4.26, "highest_NQR_line_MHz": 1.18}, "O5": {"Vzz_1e21_V_per_m2": 4.93, "asymmetry": 0.42, "isotope": "17O", "quadrupole_coupling_size_MHz": 3.05, "highest_NQR_line_MHz": 0.888}, "O6": {"Vzz_1e21_V_per_m2": 6.19, "asymmetry": 0.39, "isotope": "17O", "quadrupole_coupling_size_MHz": 3.83, "highest_NQR_line_MHz": 1.12}, "O7": {"Vzz_1e21_V_per_m2": 8.06, "asymmetry": 0.48, "isotope": "17O", "quadrupole_coupling_size_MHz": 4.99, "highest_NQR_line_MHz": 1.44}, "O8": {"Vzz_1e21_V_per_m2": -13.5, "asymmetry": 0.87, "isotope": "17O", "quadrupole_coupling_size_MHz": 8.34, "highest_NQR_line_MHz": 2.26}, "O9": {"Vzz_1e21_V_per_m2": 7.37, "asymmetry": 0.5, "isotope": "17O", "quadrupole_coupling_size_MHz": 4.56, "highest_NQR_line_MHz": 1.31}, "O10": {"Vzz_1e21_V_per_m2": 5.27, "asymmetry": 0.26, "isotope": "17O", "quadrupole_coupling_size_MHz": 3.26, "highest_NQR_line_MHz": 0.967}, "O11": {"Vzz_1e21_V_per_m2": 4.46, "asymmetry": 0.79, "isotope": "17O", "quadrupole_coupling_size_MHz": 2.76, "highest_NQR_line_MHz": 0.756}, "O12": {"Vzz_1e21_V_per_m2": 8.51, "asymmetry": 0.16, "isotope": "17O", "quadrupole_coupling_size_MHz": 5.26, "highest_NQR_line_MHz": 1.57}}}, "structure": {"cell": {"a": 7.501, "b": 8.685, "c": 9.053, "alpha": 62.59, "beta": 83.56, "gamma": 88.32}, "sites": [["Na", "2i", 0.1324, 0.6015, 0.1761], ["Na", "2i", 0.1583, 0.1477, 0.5769], ["Na", "2i", 0.3539, 0.2613, 0.8737], ["V", "1a", 0, 0, 0], ["V", "1e", 0.5, 0.5, 0], ["H", "2i", 0.2982, 0.524, 0.4636], ["H", "2i", 0.3987, 0.436, 0.3615], ["Si", "2i", 0.1019, 0.2528, 0.1709], ["Si", "2i", 0.2364, 0.9085, 0.3049], ["Si", "2i", 0.2801, 0.7093, 0.6796], ["Si", "2i", 0.3854, 0.907, 0.8462], ["O", "2i", 0.0576, 0.2128, 0.0223], ["O", "2i", 0.0696, 0.6646, 0.761], ["O", "2i", 0.1023, 0.8378, 0.2254], ["O", "2i", 0.139, 0.0654, 0.3381], ["O", "2i", 0.2332, 0.0328, 0.8629], ["O", "2i", 0.2694, 0.3816, 0.1213], ["O", "2i", 0.2816, 0.7505, 0.484], ["O", "2i", 0.2869, 0.4311, 0.4339], ["O", "2i", 0.346, 0.8887, 0.678], ["O", "2i", 0.4, 0.7178, 0.9991], ["O", "2i", 0.4084, 0.5519, 0.7693], ["O", "2i", 0.4255, 0.9847, 0.1893]], "relaxed_in": "r²SCAN+U (U = 1 eV on V)", "starting_structure": "a calculated one from the Materials Project"}, "ground_state": {"method": "r²SCAN+U", "program": "dft", "energy_above_hull_meV_per_atom": 4, "magnetic_order": "ferromagnetic", "kind_of_order_is_decided_in_this_method": false}, "notes_on_the_results": {"notes": ["Where the asymmetry is near 1, Vzz's sign and axis say little.", "The remaining notes are on the crystal's structure and ground state.", "The magnetic order is undecided, since the lowest states are too close to rank with confidence.", "The electrons with a U may settle in several states, and this is the lowest that a search found in this cell."]}, "run_times": {"this_property": ["r²SCAN+U single point with electric field gradients (44 atoms, 96 k-points, spin-polarised): 2.0 min on 16 vCPUs (AMD EPYC)."]}}